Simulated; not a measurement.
{"formula": "Bi2Te2S", "space_group": "R3m", "property": "large polarons", "method": {"name": "r²SCAN+rVV10, by Fröhlich's model and Feynman's solution of it, from the band masses, the Born charges and the vibrations at Γ, with the response to a field in r²SCAN", "program": "dft", "known_error": "In our tests on six simple semiconductors and halides, the electrons' coupling lay within 20% of the value that follows from measurements in five (listed by Devreese, arXiv:cond-mat/0004497) and was half of it in CuCl (whose measured phonon we took from memory), and holes, edges of d or f bands and compounds of Pb, Bi or Po weren't tested."}, "notes": ["Spin–orbit coupling is left out. Where an edge is made of the levels of Bi or Te, other than s levels, it can change that carrier's mass severalfold, and the other values change with the mass.", "Masses are in electron masses, at the polar phonons' energy from each band edge, and α is the Fröhlich coupling. The model leaves out short-range forces, which can trap a carrier whatever its α.", "Here k is in the reciprocal vectors of the cell that is given.", "The remaining notes are on the crystal's structure and ground state.", "Without spin–orbit coupling, the gap in r²SCAN+rVV10 of a compound of Pb, Bi or Po can be far wider than the real one, as it is in PbTe and Bi₂Te₃.", "With spin–orbit coupling a gap in r²SCAN+rVV10 is usually too narrow, so it needn't be nearer the real one than the gap without."], "caution": "Some of these results are doubtful; see the notes after them.", "structure": {"cell": {"a": 4.272, "c": 30.088}, "sites": [["Bi", "3a", 0, 0, 0], ["Bi", "3a", 0, 0, 0.1934], ["Te", "3a", 0, 0, 0.3917], ["Te", "3a", 0, 0, 0.5951], ["S", "3a", 0, 0, 0.8171]], "relaxed_in": "r²SCAN+rVV10", "starting_structure": "a calculated one from the Alexandria database"}, "values": {"electron_frohlich_coupling": null, "electron_polaron_binding_meV": null, "electron_polaron_mass_m_e": null, "hole_frohlich_coupling": 0.679, "hole_polaron_binding_meV": 12, "hole_polaron_mass_m_e": 0.49, "mean_longitudinal_polar_phonon_meV": 18}, "ground_state": {"method": "r²SCAN+rVV10", "program": "dft", "energy_above_hull_meV_per_atom": 51, "magnetic_order": "none"}, "notes_on_the_results": {"notes": ["ε∞ is 19.67 and ε₀ is 80.1, and 1/ε∞ − 1/ε₀, as a mean over directions, is 0.0367. The longitudinal polar modes that screen most lie between 12 and 27 meV.", "Electrons, at Γ: the conductivity mass is 0.21, and α uses ⟨√m⟩² = 0.24. Summed over the polar modes, α is 0.50, and with a mean phonon of 18 meV the length √(ħ/2mω) is 29.6 Å. The polaron is bound by 9.1 meV, and its mass is 0.23. With the band's anisotropy, the coupling is taken to add to the polaron's mass as α = 0.61 would in a round band. By direction and band, the masses run from about 0.14 to 1.0 or more, so one mass stands for them only roughly. None of these numbers for the electrons counts as a value, since in r²SCAN+rVV10 another valley at a point near k = (0, 0.12, 1.15), or a flat stretch of the band, lies within 0.05 eV of their edge, and the model leaves that out.", "Holes, at a point near k = (0, 0.07, 1.2): the conductivity mass is 0.43, and α uses ⟨√m⟩² = 0.44. Summed over the polar modes, α is 0.68, and with a mean phonon of 18 meV the length √(ħ/2mω) is 21.7 Å. The polaron is bound by 12.5 meV, and its mass is 0.49.", "With so narrow a calculated gap, ε∞ and a light band's mass can be far off, and the polarons' values with them.", "Spin–orbit coupling closes the gap in r²SCAN+rVV10, so these values, which leave it out, may be far off.", "The remaining notes are on the crystal's structure and ground state.", "The crystal lies 51 meV per atom above another structure of this formula, a measured one (COD 9012420) in space group R-3m."]}, "run_times": {"this_property": ["r²SCAN+rVV10 finite-difference Γ-point phonons with their ground state (5 atoms, 169 k-points): 34 s on 16 vCPUs (AMD EPYC).", "r²SCAN DFPT permittivity and Born charges with their ground state (5 atoms, 169 k-points, 800-point k-mesh for the density and further k-points of its own for the field's response): 82 s on 16 vCPUs (AMD EPYC).", "r²SCAN+rVV10 single point with band energies, 9 runs (5 atoms, 64 k-points): from 6 s (bands at 7 k-points) to 30 s (bands at 197 k-points) on 4 vCPUs (AMD EPYC), summing to 1.7 min.", "Together these used 38 vCPU-minutes."]}}